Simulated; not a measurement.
{"formula": "C13H15F5OZn", "space_group": "P-1", "property": "electric field gradients and quadrupole couplings", "method": {"name": "r²SCAN+rVV10", "program": "dft", "known_error": "In our tests on 74 crystals, 83 quadrupole couplings of various elements lay typically 10% from the measured ones, and within 25% four times in five, though small ones can be far off."}, "notes": ["The gradients are for atoms at rest. Vzz is the tensor's principal value of largest size. A coupling is the size of eQVzz/h, for the isotope's tabulated quadrupole moment Q (Stone, IAEA, INDC(NDS)-0833, 2021). A site's number counts its element's sites in the structure's order.", "Our tests had no ²H. Where water or a CH₃, NH₃ or NH₄ group turns, a measured coupling is an average, and can be far smaller.", "The remaining notes are on the crystal's structure and ground state.", "In a crystal of molecules, the gap in r²SCAN+rVV10 was typically 35 to 45% narrower than by G₀W₀ in our tests."], "caution": "Some of these results are doubtful; see the notes after them.", "values": {"sites": {"Zn": {"Vzz_1e21_V_per_m2": 17.8, "asymmetry": 0.85, "Vzz_axis": "at 87° to its shortest bond (to O)", "isotope": "67Zn", "quadrupole_coupling_size_MHz": 52.6, "highest_NQR_line_MHz": 14.2}, "H1": {"Vzz_1e21_V_per_m2": 2.7, "asymmetry": 0.01, "isotope": "2H", "quadrupole_coupling_size_MHz": 0.187, "highest_NQR_line_MHz": 0.14}, "H2": {"Vzz_1e21_V_per_m2": 2.8, "asymmetry": 0.03, "isotope": "2H", "quadrupole_coupling_size_MHz": 0.193, "highest_NQR_line_MHz": 0.146}, "H3": {"Vzz_1e21_V_per_m2": 2.82, "asymmetry": 0.02, "isotope": "2H", "quadrupole_coupling_size_MHz": 0.195, "highest_NQR_line_MHz": 0.147}, "H4": {"Vzz_1e21_V_per_m2": 2.8, "asymmetry": 0.02, "isotope": "2H", "quadrupole_coupling_size_MHz": 0.193, "highest_NQR_line_MHz": 0.146}, "H5": {"Vzz_1e21_V_per_m2": 2.8, "asymmetry": 0.02, "isotope": "2H", "quadrupole_coupling_size_MHz": 0.193, "highest_NQR_line_MHz": 0.146}, "H6": {"Vzz_1e21_V_per_m2": 2.56, "asymmetry": 0.05, "isotope": "2H", "quadrupole_coupling_size_MHz": 0.177, "highest_NQR_line_MHz": 0.135}, "H7": {"Vzz_1e21_V_per_m2": 2.77, "asymmetry": 0.0, "isotope": "2H", "quadrupole_coupling_size_MHz": 0.191, "highest_NQR_line_MHz": 0.144}, "H8": {"Vzz_1e21_V_per_m2": 2.81, "asymmetry": 0.02, "isotope": "2H", "quadrupole_coupling_size_MHz": 0.194, "highest_NQR_line_MHz": 0.147}, "H9": {"Vzz_1e21_V_per_m2": 2.66, "asymmetry": 0.01, "isotope": "2H", "quadrupole_coupling_size_MHz": 0.184, "highest_NQR_line_MHz": 0.139}, "H10": {"Vzz_1e21_V_per_m2": 2.83, "asymmetry": 0.02, "isotope": "2H", "quadrupole_coupling_size_MHz": 0.195, "highest_NQR_line_MHz": 0.148}, "H11": {"Vzz_1e21_V_per_m2": 2.86, "asymmetry": 0.03, "isotope": "2H", "quadrupole_coupling_size_MHz": 0.198, "highest_NQR_line_MHz": 0.149}, "H12": {"Vzz_1e21_V_per_m2": 2.77, "asymmetry": 0.03, "isotope": "2H", "quadrupole_coupling_size_MHz": 0.192, "highest_NQR_line_MHz": 0.145}, "H13": {"Vzz_1e21_V_per_m2": 2.82, "asymmetry": 0.03, "isotope": "2H", "quadrupole_coupling_size_MHz": 0.195, "highest_NQR_line_MHz": 0.148}, "H14": {"Vzz_1e21_V_per_m2": 2.82, "asymmetry": 0.03, "isotope": "2H", "quadrupole_coupling_size_MHz": 0.195, "highest_NQR_line_MHz": 0.147}, "H15": {"Vzz_1e21_V_per_m2": 2.78, "asymmetry": 0.03, "isotope": "2H", "quadrupole_coupling_size_MHz": 0.192, "highest_NQR_line_MHz": 0.145}, "C1": {"Vzz_1e21_V_per_m2": -0.47, "asymmetry": 0.35}, "C2": {"Vzz_1e21_V_per_m2": 4.0, "asymmetry": 0.74}, "C3": {"Vzz_1e21_V_per_m2": -0.35, "asymmetry": 0.71}, "C4": {"Vzz_1e21_V_per_m2": 4.4, "asymmetry": 0.34}, "C5": {"Vzz_1e21_V_per_m2": 2.18, "asymmetry": 0.72}, "C6": {"Vzz_1e21_V_per_m2": 3.88, "asymmetry": 0.06}, "C7": {"Vzz_1e21_V_per_m2": -0.44, "asymmetry": 0.8}, "C8": {"Vzz_1e21_V_per_m2": 4.16, "asymmetry": 0.55}, "C9": {"Vzz_1e21_V_per_m2": 3.94, "asymmetry": 0.78}, "C10": {"Vzz_1e21_V_per_m2": -0.22, "asymmetry": 0.16}, "C11": {"Vzz_1e21_V_per_m2": 4.28, "asymmetry": 0.39}, "C12": {"Vzz_1e21_V_per_m2": 0.48, "asymmetry": 0.47}, "C13": {"Vzz_1e21_V_per_m2": 0.58, "asymmetry": 0.6}, "O": {"Vzz_1e21_V_per_m2": 13.8, "asymmetry": 0.66, "isotope": "17O", "quadrupole_coupling_size_MHz": 8.54, "highest_NQR_line_MHz": 2.39}, "F1": {"Vzz_1e21_V_per_m2": 28.9, "asymmetry": 0.11}, "F2": {"Vzz_1e21_V_per_m2": 27.7, "asymmetry": 0.16}, "F3": {"Vzz_1e21_V_per_m2": 28.9, "asymmetry": 0.14}, "F4": {"Vzz_1e21_V_per_m2": 28.9, "asymmetry": 0.13}, "F5": {"Vzz_1e21_V_per_m2": 27.8, "asymmetry": 0.15}}}, "structure": {"cell": {"a": 7.581, "b": 9.269, "c": 10.746, "alpha": 112.14, "beta": 100.63, "gamma": 99.38}, "sites": [["Zn", "2i", 0.0629, 0.161, 0.1121], ["H", "2i", 0.028, 0.1833, 0.6856], ["H", "2i", 0.0978, 0.72, 0.0456], ["H", "2i", 0.0549, 0.4082, 0.9116], ["H", "2i", 0.1807, 0.6717, 0.1844], ["H", "2i", 0.1564, 0.0951, 0.3751], ["H", "2i", 0.1758, 0.0066, 0.7524], ["H", "2i", 0.2499, 0.0162, 0.2312], ["H", "2i", 0.2965, 0.9593, 0.3693], ["H", "2i", 0.2992, 0.3338, 0.9992], ["H", "2i", 0.2874, 0.3797, 0.7843], ["H", "2i", 0.4462, 0.1235, 0.0339], ["H", "2i", 0.3959, 0.2228, 0.7192], ["H", "2i", 0.3926, 0.7229, 0.9749], ["H", "2i", 0.4803, 0.5979, 0.133], ["H", "2i", 0.5157, 0.0883, 0.8789], ["C", "2i", -0.0163, 0.154, 0.7665], ["C", "2i", 0.0199, 0.4573, 0.3154], ["C", "2i", 0.0609, 0.6989, 0.1325], ["C", "2i", 0.0761, 0.6111, 0.4225], ["C", "2i", 0.1426, 0.3743, 0.2593], ["C", "2i", 0.1466, 0.1058, 0.8354], ["C", "2i", 0.1882, 0.9873, 0.3064], ["C", "2i", 0.2643, 0.6866, 0.4767], ["C", "2i", 0.3287, 0.4538, 0.3167], ["C", "2i", 0.3259, 0.2408, 0.9099], ["C", "2i", 0.3921, 0.6077, 0.4235], ["C", "2i", 0.3839, 0.3159, 0.8147], ["C", "2i", 0.4826, 0.1786, 0.9657], ["O", "2i", 0.0958, 0.0447, 0.9312], ["F", "2i", 0.0468, 0.3123, 0.5258], ["F", "2i", 0.1639, 0.6126, 0.7332], ["F", "2i", 0.3222, 0.8342, 0.5799], ["F", "2i", 0.427, 0.3201, 0.5233], ["F", "2i", 0.4578, 0.38, 0.2707]], "relaxed_in": "r²SCAN+rVV10", "starting_structure": "a measured one from the Crystallography Open Database"}, "ground_state": {"method": "r²SCAN+rVV10", "program": "dft", "energy_above_hull_meV_per_atom": 272, "magnetic_order": "none"}, "notes_on_the_results": {"notes": ["Where the asymmetry is near 1, Vzz's sign and axis say little.", "The remaining notes are on the crystal's structure and ground state.", "Its volume ends 8% smaller than in the measured structure from which it began. The calculation leaves out thermal and zero-point expansion."]}, "run_times": {"this_property": ["r²SCAN+rVV10 single point with electric field gradients (70 atoms, 72 k-points): 30 s on 16 vCPUs (AMD EPYC)."]}}